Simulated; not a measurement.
{"formula": "Ba2CrPuO6", "space_group": "Fm-3m", "property": "relaxed structure and formation energy", "method": {"name": "r²SCAN+U (U = 1 eV on Cr and 1 eV on Pu)", "program": "dft", "known_error": "On 18 oxides and halides of Np and Pu in our tests, each left out of the fit of its elements' energies, it missed measured formation enthalpies by 0.04 eV per atom on average, but, partly against estimated enthalpies, it put some halides 0.05 to 0.27 too low."}, "notes": ["A learned potential took the relaxation's first steps, and DFT finished it. No distortion of lower symmetry was looked for, except any that an order of spins or orbitals brings, so the crystal may be unstable against one.", "The values with spin–orbit coupling rest on a further run, with no atom moved and the spins started along c. All the others leave it out.", "The hull is built from a list of measured and predicted phases of these elements, in the same method. Most of those were relaxed by a learned potential and then loosely by DFT, which in a few left the potential's cell as it was.", "The energies of the metals with a U, and of O₂, F₂ and Cl₂, each have a shift that is fitted to measured formation enthalpies.", "The density takes Pu's mass number as 244.", "The formation energy is relative to bcc Ba, Cr's fitted energy, Pu's fitted energy and O₂'s fitted energy.", "Our list of phases has no other structure of this formula, so none was compared.", "The moments on plutonium are the spins alone, without the orbital moment, which opposes the spin and is usually as large or larger. The real moments on plutonium, and their order, may be quite different, or they may vanish.", "Plutonium has no stable isotope, so this crystal is radioactive.", "The formation energy isn't corrected for spin–orbit coupling.", "In our tests on oxides, the gap in r²SCAN with a U missed measured ones by 0.5 eV on average, and was about as often too wide as too narrow.", "r²SCAN+U can choose the wrong magnetic order, or give one to a crystal that really has none."], "caution": "Some of these results are doubtful; see the notes after them.", "values": {"formation_energy_eV_per_atom": -3.015, "energy_above_hull_meV_per_atom": 10, "band_gap_eV": 1.27, "gap_is_direct": false, "least_direct_gap_eV": 1.58, "density_g_per_cm3": 7.77, "volume_Å3_per_atom": 14.25, "magnetic_order": "ferrimagnetic", "kind_of_order_is_decided_in_this_method": true, "net_moment_μB_per_formula_unit": 0.0, "band_gap_with_spin_orbit_eV": 1.37, "dimensions_of_bonding": 3, "is_polar": false, "nearest_neighbours_Å": {"Cr–O": 2.01, "Pu–O": 2.13, "Ba–O": 2.93}, "neighbours": {"Ba": "12 O at 2.93 Å [BaO₁₂ cuboctahedron]", "Cr": "6 O at 2.01 Å [CrO₆ octahedron]", "Pu": "6 O at 2.13 Å [PuO₆ octahedron]", "O": "1 Cr at 2.01 Å, 1 Pu at 2.13 Å and 4 Ba at 2.93 Å"}, "shortest_distances_of_other_pairs_Å": {"Ba–Cr": 3.59, "Ba–Pu": 3.59}, "lowest_mixture_of_other_formulas": [{"formula": "Ba2CrO4", "space_group": "Pnma", "share_of_atoms": 0.7, "formation_energy_eV_per_atom": -2.773, "structure_is_from": "the Materials Project"}, {"formula": "PuO2", "space_group": "Fm-3m", "share_of_atoms": 0.3, "formation_energy_eV_per_atom": -3.613, "structure_is_from": "the Materials Project"}], "energy_above_that_mixture_meV_per_atom": 10}, "structure": {"cell": {"a": 8.291}, "sites": [["Ba", "8c", 0.25, 0.25, 0.25], ["Cr", "4a", 0, 0, 0], ["Pu", "4b", 0.5, 0.5, 0.5], ["O", "24e", 0.2429, 0, 0]], "relaxed_in": "r²SCAN+U (U = 1 eV on Cr and 1 eV on Pu)", "before_relaxation": {"source": "a calculated one from the Open Quantum Materials Database", "space_group": "Fm-3m", "cell": {"a": 8.34}, "sites": [["Ba", "8c", 0.25, 0.25, 0.25], ["Cr", "4a", 0, 0, 0], ["Pu", "4b", 0.5, 0.5, 0.5], ["O", "24e", 0.2357, 0, 0]]}}, "notes_on_the_results": {"notes": ["Through its 12 O, Ba shares faces with 6 Ba, 4 Cr and 4 Pu, and corners with 12 Ba. Through its 6 O, Cr shares faces with 8 Ba, and corners with 6 Pu. Through its 6 O, Pu shares faces with 8 Ba, and corners with 6 Cr.", "The relaxed crystal is itself among the listed phases, one built by analogy with a form of Ba₂CrUO₆.", "An order of the f orbitals shifts atoms by up to 0.02 Å, which is averaged out in the structure that is given.", "Occupations of the d and f shells' natural orbitals, out of 1 for each spin, with U = 1 eV on Cr and 1 eV on Pu: Cr, majority 0.98 × 3, 0.31 × 2 and minority 0.23 × 2, 0.10 × 3; Pu, majority 0.99 × 3, 0.30, 0.29 × 2, 0.04 and minority 0.20 × 3, 0.11, 0.09 × 2, 0.00. These 5f orbitals are found without spin–orbit coupling, which would mix them, so the real states are combinations of them.", "The electrons with a U may settle in several states, and this is the lowest that a search found in this cell. The orbitals with a U have less symmetry than the starting structure, and the atoms were free to follow.", "The band gap runs from the top of the valence bands at X in the spin of the positive moments to the bottom of the conduction bands at L in the other. The least direct gap within one spin lies at L."]}, "run_times": {"relaxation_and_ground_state": ["The learned potential PET-OMat, first guess at the structure, which DFT may not use (10 atoms): 13 s on 4 vCPUs (AMD EPYC).", "r²SCAN+U single point, 12 runs: from 13 s (10 atoms, 50 k-points, light settings) to 65 s (20 atoms, 25 k-points, spin-polarised, light settings) on 4 vCPUs (Intel Xeon), summing to 5.9 min.", "r²SCAN+U single point, 3 runs (20 atoms, 32 k-points, spin-polarised, light settings): 15 to 33 s each on 16 vCPUs (AMD EPYC), summing to 65 s.", "r²SCAN+U search for the lowest filling of the orbitals, 3 runs (10 atoms, 16 k-points, spin-polarised, light settings): 25 s to 5.8 min each on 4 vCPUs (Intel Xeon), summing to 9.9 min.", "r²SCAN+U relaxation (10 atoms, 4×4×4 k-mesh, spin-polarised, 9 steps): 3.3 min on 4 vCPUs (Intel Xeon).", "r²SCAN+U relaxation, 5 runs (10 atoms, spin-polarised): from 29 s (7×7×7 k-mesh, 2 steps) to 57 s (4×4×4 k-mesh, 8 steps) on 16 vCPUs, summing to 3.6 min.", "r²SCAN+U single point with band energies, 3 runs (10 atoms, 7×7×7 k-mesh, spin-polarised): from 16 s (bands at 15 k-points) to 35 s (bands at 82 k-points) on 16 vCPUs, summing to 71 s.", "r²SCAN+U single point with band energies (10 atoms, 50 k-points, bands at 13 k-points, spin-polarised): 41 s on 4 vCPUs (Intel Xeon).", "r²SCAN+U+SOC single point with band energies, 2 runs (10 atoms, 50 k-points): 86 s (bands at 13 k-points) and 6.9 min (with a search for the band edges over many further k-points) on 16 vCPUs.", "Together these used 5.1 vCPU-hours."]}}